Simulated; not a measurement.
{"formula": "ScVAs", "space_group": "Pnma", "property": "Bader charges", "method": {"name": "r²SCAN, with Bader's analysis of the density", "program": "our DFT code", "known_error": "In our tests on over 100 crystals, our DFT code's and VASP's mean charges of an element differed by 0.01 e in the median, and by about 0.3 e at most, in perchlorates, where our DFT code's match a calculation with all the electrons."}, "notes": ["A Bader charge is not an oxidation state: in a salt it's usually smaller, and in an alloy it also counts how the atoms share the space.", "Our own script averages the atoms' charges, and gives any maximum of the density on a bond between two like atoms of a non-metal or metalloid to those atoms.", "Electrons between the atoms, as in an electride, count as an atom's unless the density has a maximum there."], "caution": "The crystal's structure or ground state is in some doubt; see the notes after the results.", "values": {"mean_charges_e": {"Sc": 1.45, "V": 0.4, "As": -1.86}, "mean_basin_volumes_Å3": {"Sc": 11.3, "V": 14.3, "As": 24.2}}, "structure": {"cell": {"a": 6.776, "b": 3.641, "c": 8.076}, "sites": [["Sc", "4c", 0.0506, 0.25, 0.1631], ["V", "4c", 0.1189, 0.25, 0.5511], ["As", "4c", 0.2515, 0.25, 0.8577]], "relaxed_in": "r²SCAN", "starting_structure": "a calculated one from the Alexandria database"}, "ground_state": {"method": "r²SCAN", "program": "our DFT code", "energy_above_hull_meV_per_atom": 75, "magnetic_order": "antiferromagnetic"}, "notes_on_the_results": {"notes": ["The remaining notes are on the crystal's structure and ground state.", "Only some starts reach its moments, and DFT often gives such a metal moments that the real one lacks, so this one's may not be real."]}, "run_times": {"this_property": ["Our DFT code, r²SCAN single point with Bader charges (12 atoms, 440 k-points, spin-polarised): 1.8 min on 16 vCPUs (Intel Xeon)."]}}